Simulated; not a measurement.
{"formula": "Ag2MgScF7", "space_group": "Imm2", "property": "surface energy and band edges", "of": {"face": "(0 0 1)", "terminations": ["4 F, with Ag2Sc2 at 0.59 Å, 4 F at 1.16 Å, F at 1.91 Å and 2 F at 2.38 Å beneath it as cut", "F, with Ag2F2 at 0.34 Å beneath it as cut"]}, "method": {"name": "r²SCAN on a slab", "program": "dft"}, "notes": ["The cut breaks 7.7 Ag–F (2.38 to 2.67 Å), 5.1 Mg–F (1.98 Å) and 2.6 Sc–F (2.04 Å) bonds per nm², besides 2.6 Ag–F (2.82 Å) contacts, for the two new faces together.", "The slab's two sides differ, so its energy and stress are their means, and any pair of numbers is in the order of the terminations.", "The slab is bare and stoichiometric. A learned potential (PET-OMat) chose its cut.", "The remaining notes are on the crystal's structure and ground state.", "r²SCAN puts Cu's and Ag's filled d levels too high, so such a compound's gap is typically 1 to 2 eV too narrow, and can close."], "caution": "Some of these results are doubtful; see the notes after them.", "structure": {"cell": {"a": 7.408, "b": 10.487, "c": 7.779}, "sites": [["Ag", "4c", 0.2431, 0, 0], ["Ag", "4d", 0, 0.2632, 0.2132], ["Mg", "4c", 0.2483, 0, 0.4644], ["Sc", "4d", 0, 0.2482, 0.7166], ["F", "2a", 0, 0, 0.3841], ["F", "2b", 0, 0.5, 0.0402], ["F", "4d", 0, 0.1535, 0.9452], ["F", "4d", 0, 0.349, 0.4921], ["F", "8e", 0.1983, 0.1325, 0.6393], ["F", "8e", 0.1995, 0.3674, 0.7884]], "relaxed_in": "r²SCAN", "starting_structure": "a calculated one from the Materials Cloud three-dimensional crystals database, as copied in the data set Massive Atomic Diversity", "slab": {"atoms": 110, "thickness_A": 19.4, "surface_cell": {"a": 7.41, "b": 10.49, "gamma": 90.0}}}, "values": {"mean_surface_energy_J_per_m2": null, "ionisation_energy_eV": null, "electron_affinity_eV": null}, "ground_state": {"method": "r²SCAN", "program": "dft", "energy_above_hull_meV_per_atom": 8, "magnetic_order": "none"}, "notes_on_the_results": {"notes": ["As cut, the slab has an electric field inside, from a polar cut or from charge that passes between its sides, and it wasn't relaxed. Another termination of this face needn't have one. Such a field tilts a slab's levels, and makes its energy depend on its thickness. So its figures are unreliable, and none is given as a value."], "on_the_method": {"known_error": "None applies, since it gives no value."}}, "run_times": {"this_property": ["The learned potential PET-OMat, first guess at the structure, which DFT may not use (22 atoms): 15 s on 4 vCPUs (AMD EPYC).", "The learned potential PET-OMat, screening and relaxations of candidate slabs, 5 runs (at most 128 atoms): from 2.6 min (1 face) to 15 min (12 faces) on 16 vCPUs (AMD EPYC), summing to 32 min.", "r²SCAN single point, 29 runs: from 15 s (44 atoms, 24 k-points) to 10 min (154 atoms, 32 k-points, cell with vacuum) on 16 vCPUs (AMD EPYC), summing to 56 min.", "r²SCAN single point, 6 runs (22 atoms): from 19 s (36 k-points) to 42 s (90 k-points) on 4 vCPUs (AMD EPYC), summing to 2.6 min.", "r²SCAN relaxation in a fixed cell, 4 runs (6 k-points, cell with vacuum): from 2.3 min (88 atoms, 12 steps) to 3.9 min (132 atoms, 9 steps) on 16 vCPUs (AMD EPYC), summing to 12 min.", "r²SCAN single point with band energies, 2 runs (132 atoms, 6 k-points, bands at 17 k-points, cell with vacuum): 3.6 to 3.9 min each on 16 vCPUs (AMD EPYC).", "r²SCAN single point with band energies (22 atoms, 3×3×3 k-mesh, bands at 1 k-point): 14 s on 4 vCPUs (AMD EPYC).", "HSE06 single point with band energies (22 atoms, 3×3×3 k-mesh, bands at 1 k-point): 41 s on 16 vCPUs (AMD EPYC).", "Together these used 29 vCPU-hours.", "These runs were for 12 cuts of its faces together."]}}